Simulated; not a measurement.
{"fragment": "SiH3", "formula": "SiH3", "face": "Ir(111)", "about": "Part of a network of reactions for the thermal atomic layer deposition of Ir on itself. The slab was cut from the crystal at rev-vdW-DF2's lattice (a = 3.859 Å), and is 11.1 Å thick, with its lowest 67% of atoms held. In rev-vdW-DF2's tests of this slab with Cl, CO and an adatom, a finer k-mesh than the energies' moved an energy of adsorption by up to 0.02 eV (1.0%), a wider cell (where the site was the same) by 0.05 eV (2.3%), and more held layers by 0.06 eV (2.9%), where the percentages are of those energies' mean size.", "method": "Plane-wave PAW DFT. rev-vdW-DF2 made the structures and vibrations, from starts that learned potentials proposed, and r²SCAN+rVV10, optB88-vdW and RPBE are single points on those structures. optB88-vdW is close kin to rev-vdW-DF2, so their agreement shows little, and RPBE has no dispersion, so it binds large fragments too weakly. A star marks what is adsorbed. Each fragment is alone in its cell on a clean face, where a film that grows is crowded and rough. Energies are electronic, with no zero-point energy unless they say so. The slab is Ir96, with its lowest 64 atoms held, in a cell of 1.03 nm² by 27.5 Å, with a dipole correction. Its k-mesh is 2×2 shifted for structures and 3×3 shifted for energies, which are extrapolated from a Gaussian smearing of 0.2 eV. Each energy had a search for lower electronic states. rev-vdW-DF2's also tested for a magnet, and the other methods have spin only where it found one. Free molecules and solids were relaxed in rev-vdW-DF2 too, in cells and meshes of their own, and each method has one cutoff for them and the slab. Atoms count as bonded within 1.22 times the sum of their covalent radii plus 0.1 Å, and hollows of different stacking aren't told apart. Wavenumbers are with the slab held still, so by the reduced mass the stretch of a bond to one of its atoms is too low, by up to about half where that atom is much the lighter.", "search": "The learned potential PET-MAD relaxed 32 starts, which were made by docking it at random sites. It then tried 16 changes to the lowest. Another learned potential relaxed 96 more starts. DFT relaxed 4 of the proposed structures. Its state came from none of those searches' starts, but from a second search or a saddle's descent.", "known_errors": ["Against 9 binding energies of H, O and small molecules on Ru, Rh and Ir, derived from measurements, the mean absolute error was 0.33 eV (29% of the mean size) in rev-vdW-DF2, 0.49 (43%) in r²SCAN+rVV10, 0.33 (29%) in optB88-vdW and 0.29 (25%) in RPBE. In rev-vdW-DF2, all of them were too strong. RPBE's error is mostly that of NH₃ and two alkanes, which it binds too weakly or not at all. In rev-vdW-DF2, 7 differences between them of over 0.2 eV (0.61 on average) were 25% off, and 100% had the right sign. So rev-vdW-DF2 missed our pass mark (0.2 eV and 25%, with differences under 50% off and 85% right in sign). Trends between faces are barely tested. No measured case had a halogen, a precursor or a large ligand, or was on Mo or a compound.", "A random 75 early fragments were searched again, about three times as hard and from another seed. In rev-vdW-DF2 that found a state over 0.1 eV lower (3% of a mean formation energy) in 6 of them, by at most 0.8 eV. The larger ones among them had had about 50 to 65 starts on PET-MAD, where later ones have 112."], "first_starts_that_became_something_else_on_PET-MAD": {"SiH* + 2 H*": 22, "SiH2* + H*": 8}, "formation_energy_eV": {"reaction": "SiH4(g) → SiH3* + 0.5 H2(g)", "rev-vdW-DF2": -1.13, "r²SCAN+rVV10": -1.3, "optB88-vdW": -1.11, "RPBE": -0.63, "range": "0.67 eV, 64% of their mean size (0.19 eV without RPBE)", "signs": "agree"}, "in_rev-vdW-DF2": {"bonded": "Si to 1 Ir", "bonds_to_the_slab_Å": {"Si1–Ir(s)": [2.4]}, "own_bonds_Å": {"Si1–H2": 1.5, "Si1–H3": 1.5, "Si1–H4": 1.5}, "bader_charge_e": 0.43, "bader_charges_e": {"Si1": 2.36, "H2": -0.64, "H3": -0.64, "H4": -0.64}, "work_function_eV": {"clean": 5.75, "with_it": 5.72}, "d_band_centre_of_the_bonded_atoms_when_clean_eV": -2.13, "largest_move_of_a_slab_atom_Å": 0.08, "wavenumbers_cm-1": "70i 35i 62 294 477 494 849 891 894 2081 2096 2111", "structure_Å": "Si1 0.00 0.00 2.45; H2 1.19 0.52 3.19; H3 -1.21 0.75 2.93; H4 -0.20 -1.43 2.86; Ir(s) 0.33 0.22 0.08"}, "doubts": ["Some of these results are doubtful; see the notes after them."], "notes_on_the_results": {"doubts": ["In DFT 3 of its 4 starts didn't stay whole, and the lowest of those became SiH* + 2 H*, so this minimum may be a high and short-lived one, whose energy is no guide to how strongly the face binds it."]}, "run_times": ["a search for a fragment's poses with the learned potential PET-MAD (100 atoms): 194 s on 16 vCPUs (AMD EPYC).", "relaxations with a learned potential, and not DFT (100 atoms): 12 s on one shared H100.", "rev-vdW-DF2 relaxation of a slab, 5 runs (96 to 100 atoms): 53 to 407 s each on 16 vCPUs (AMD EPYC, Intel Xeon).", "rev-vdW-DF2 single point on a slab, with a search for lower electronic states, 3 runs (96 to 100 atoms): 30 to 784 s each on 16 vCPUs (AMD EPYC).", "r²SCAN+rVV10 single point on a slab, with a search for lower electronic states, 2 runs (96 to 100 atoms): 206 to 368 s each on 16 vCPUs (AMD EPYC).", "optB88-vdW single point on a slab, with a search for lower electronic states, 2 runs (96 to 100 atoms): 52 to 96 s each on 16 vCPUs (AMD EPYC).", "RPBE single point on a slab, with a search for lower electronic states, 2 runs (96 to 100 atoms): 39 to 79 s each on 16 vCPUs (AMD EPYC).", "rev-vdW-DF2 force constants of an adsorbate by finite differences in the DFT code (100 atoms): 643 s on 16 vCPUs (AMD EPYC)."]}